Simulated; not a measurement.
{"formula": "La4Bi3Se", "space_group": "P2/c", "property": "relaxed structure and formation energy", "method": {"name": "r²SCAN+rVV10", "program": "dft", "known_error": "On compounds with a large volume per atom in our tests, it missed measured formation enthalpies by 0.06 eV per atom and volumes by 1.7% on average. Its competing phases and elements may have used any of our builds. Put on one zero, their energies agreed within 0.13 meV per atom in nine of ten, but about one magnetic run in fifty ended in another state."}, "notes": ["A learned potential took the relaxation's first steps, and DFT finished it. No distortion of lower symmetry was looked for, except any that an order of spins or orbitals brings, so the crystal may be unstable against one.", "The values with spin–orbit coupling rest on a further run, with no atom moved. All the others leave it out.", "The hull is built from a list of measured and predicted phases of these elements, in the same method. Most of those were relaxed by a learned potential and then loosely by DFT, which in a few left the potential's cell as it was.", "Without spin–orbit coupling, which lowers free atoms of Tl, Pb, Bi and Po, the cohesive energy is too high.", "The states at the Fermi level are averaged over about 0.1 eV.", "A label such as La1 counts that element's sites, in the structure's order.", "The formation energy is relative to double hcp La, rhombohedral Bi and trigonal Se.", "Our list of phases has no other structure of this formula, so none was compared."], "structure": {"cell": {"a": 7.949, "b": 9.196, "c": 7.961, "beta": 109.43}, "sites": [["La", "4g", 0.2532, 0.1298, 0.005], ["La", "4g", 0.2581, 0.3795, 0.4989], ["Bi", "2e", 0, 0.1261, 0.25], ["Bi", "2e", 0, 0.6238, 0.25], ["Bi", "2f", 0.5, 0.8737, 0.25], ["Se", "2f", 0.5, 0.3771, 0.25]], "relaxed_in": "r²SCAN+rVV10", "before_relaxation": {"source": "a calculated one from the Alexandria database", "space_group": "P2/c", "cell": {"a": 7.984, "b": 9.243, "c": 7.991, "beta": 109.52}, "sites": [["La", "4g", 0.2536, 0.13, 0.0056], ["La", "4g", 0.2591, 0.3801, 0.4988], ["Bi", "2e", 0, 0.126, 0.25], ["Bi", "2e", 0, 0.6243, 0.25], ["Bi", "2f", 0.5, 0.8735, 0.25], ["Se", "2f", 0.5, 0.3769, 0.25]]}}, "values": {"formation_energy_eV_per_atom": -1.533, "energy_above_hull_meV_per_atom": 15, "cohesive_energy_eV_per_atom": 4.94, "band_gap_eV": 0.0, "states_at_fermi_level_per_eV_per_atom": 0.33, "unenhanced_sommerfeld_coefficient_mJ_per_K2_per_mol_of_atoms": 0.77, "density_g_per_cm3": 7.63, "volume_Å3_per_atom": 34.3, "magnetic_order": "none", "formation_energy_with_spin_orbit_eV_per_atom": -1.523, "band_gap_with_spin_orbit_eV": 0.0, "states_at_fermi_level_with_spin_orbit_per_eV_per_atom": 0.34, "dimensions_of_bonding": 3, "is_polar": false, "nearest_neighbours_Å": {"La–Se": 3.18, "La–Bi": 3.24}, "neighbours": {"La1": "1 Se at 3.21 Å and 5 Bi at 3.24 to 3.31 Å", "La2": "2 Se at 3.18 and 3.19 Å and 4 Bi at 3.24 to 3.31 Å", "Bi1": "6 La (2 at 3.24, 2 at 3.30 and 2 at 3.31 Å) [octahedron]", "Bi2": "6 La (2 at 3.24, 2 at 3.25 and 2 at 3.31 Å) [octahedron]", "Bi3": "6 La (2 at 3.25 and 4 at 3.26 Å) [octahedron]", "Se": "6 La (2 at 3.18, 2 at 3.19 and 2 at 3.21 Å) [SeLa₆ octahedron]"}, "lowest_mixture_of_other_formulas": [{"formula": "LaBi", "space_group": "Fm-3m", "share_of_atoms": 0.75, "formation_energy_eV_per_atom": -1.305, "structure_is_from": "the Materials Project"}, {"formula": "LaSe", "space_group": "Fm-3m", "share_of_atoms": 0.25, "formation_energy_eV_per_atom": -2.274, "structure_is_from": "the Materials Project"}], "energy_above_that_mixture_meV_per_atom": 15}, "notes_on_the_results": {"notes": ["The relaxed crystal is itself among the listed phases, one from Alexandria.", "No lower state came from starting with parallel spins."]}, "run_times": {"relaxation_and_ground_state": ["The learned potential PET-MAD, first guess at the structure, which DFT may not use (16 atoms): 14 s on 4 vCPUs (AMD EPYC).", "r²SCAN+rVV10 single point, 5 runs (16 atoms): from 18 s (60 k-points, light settings) to 1.9 min (60 k-points, spin-polarised, light settings) on 4 vCPUs, summing to 4.4 min.", "r²SCAN+rVV10 relaxation (16 atoms, 72 k-points, 4 steps): 4 s on one H100 GPU.", "r²SCAN+rVV10 single point with band energies (16 atoms, 90 k-points, bands at 161 k-points): 4 s on one H100 GPU.", "r²SCAN+rVV10 single point with density of states (16 atoms, 40 k-points, 320-point k-mesh for the density of states): 3 s on one H100 GPU.", "r²SCAN+rVV10+SOC single point with density of states (16 atoms, 40 k-points, 320-point k-mesh for the density of states): 6 s on one H100 GPU.", "Together these used 19 vCPU-minutes and 18 s of an H100."]}}